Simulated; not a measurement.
{"formula": "Ag2CuPSe4", "space_group": "I-4", "property": "Seebeck coefficient against doping and temperature", "of": {"carriers": "holes"}, "method": {"name": "Boltzmann equation at a constant relaxation time, on r²SCAN's bands with spin–orbit coupling", "program": "The DFT code and BoltzTraP2 26.3.1", "known_error": "In our tests on 18 doped crystals with gaps under 1 eV in r²SCAN, it missed 76 measured coefficients by 24 μV/K in the median, and nine in ten by under 100."}, "notes": ["BoltzTraP2 interpolated the bands from 414 k-points that symmetry leaves distinct, and misses further points near the edges by about 5 meV.", "Each mass is that of one parabolic band with as many holes and the same conductivity or Seebeck coefficient. Those are of the holes alone, and count the undoped crystal's own among them.", "The values without an axis are for grains of all orientations side by side.", "While one sign of carrier conducts, the coefficient depends on how the relaxation time changes with energy, and not on its length. The second set of values has scattering in proportion to the density of states, which in doped crystals missed measurements by more, nearly always falling short, and sometimes had the wrong sign.", "Doping only moves the Fermi level in the static crystal's bands, which is crude at 10²¹ per cm³. Phonon drag and polarons are left out, and whether the crystal can be so doped or so heated isn't calculated.", "The remaining notes are on the crystal's structure and ground state.", "r²SCAN puts Cu's and Ag's filled d levels too high, so such a compound's gap is typically 0.6 to 1.1 eV too narrow, and can close."], "caution": "Some of these results are doubtful; see the notes after them.", "values": {"net_doping_per_cm3": [1e+18, 1e+19, 1e+20, 1e+21], "seebeck_coefficient_microvolt_per_K": {"300 K": [617, 422, 246, 114], "600 K": [620, 548, 354, 172], "900 K": [-165, 385, 396, 205]}, "seebeck_coefficient_with_scattering_by_density_of_states_microvolt_per_K": {"300 K": [482, 288, 121, 34], "600 K": [-518, 292, 239, 90], "900 K": [-276, -374, 66, 139]}, "seebeck_coefficient_by_axis_microvolt_per_K": {"a": {"300 K": [619, 424, 248, 119], "600 K": [631, 552, 358, 175], "900 K": [-157, 397, 398, 207]}, "c": {"300 K": [614, 419, 240, 104], "600 K": [597, 539, 345, 165], "900 K": [-182, 357, 390, 201]}}, "conductivity_over_relaxation_time_1e18_per_ohm_m_s": {"300 K": [0.034, 0.34, 3.3, 27], "600 K": [0.028, 0.25, 2.5, 22], "900 K": [0.24, 0.25, 1.9, 17]}, "conductivity_over_relaxation_time_by_axis_1e18_per_ohm_m_s": {"a": {"300 K": [0.035, 0.35, 3.4, 29], "600 K": [0.029, 0.26, 2.6, 23], "900 K": [0.25, 0.26, 2.0, 19]}, "c": {"300 K": [0.032, 0.32, 3.1, 24], "600 K": [0.025, 0.22, 2.2, 19], "900 K": [0.24, 0.22, 1.6, 15]}}, "undoped_seebeck_coefficient_microvolt_per_K": {"600 K": -334, "900 K": -218}, "undoped_seebeck_coefficient_with_scattering_by_density_of_states_microvolt_per_K": {"600 K": -422, "900 K": -254}, "undoped_seebeck_coefficient_by_axis_microvolt_per_K": {"a": {"600 K": -325, "900 K": -214}, "c": {"600 K": -351, "900 K": -227}}, "undoped_conductivity_over_relaxation_time_1e18_per_ohm_m_s": {"600 K": 0.025, "900 K": 0.29}, "undoped_conductivity_over_relaxation_time_by_axis_1e18_per_ohm_m_s": {"a": {"600 K": 0.025, "900 K": 0.3}, "c": {"600 K": 0.025, "900 K": 0.29}}, "undoped_carriers_of_each_sign_per_cm3": {"600 K": 1.1e+17, "900 K": 1.7e+18}, "fermi_level_below_the_valence_band_top_eV": {"300 K": [-0.1, -0.04, 0.02, 0.12], "600 K": [-0.3, -0.18, -0.06, 0.08], "900 K": [-0.46, -0.34, -0.16, 0.03]}, "conductivity_mass_in_electron_masses": {"300 K": [0.83, 0.83, 0.86, 1.0], "600 K": [1.1, 1.1, 1.1, 1.3], "900 K": [1.5, 1.5, 1.5, 1.6]}, "seebeck_mass_in_electron_masses": {"300 K": [2.6, 2.7, 3.0, 4.2], "600 K": [3.6, 3.6, 3.6, 3.8], "900 K": [3.4, 3.4, 3.4, 3.3]}, "highest_power_factor_over_relaxation_time_1e10_W_per_m_K2_s": {"300 K": 36, "600 K": 64, "900 K": 73}, "doping_at_that_power_factor_per_cm3": {"300 K": 9e+20, "600 K": 1e+21, "900 K": 1e+21}, "seebeck_coefficient_at_that_power_factor_microvolt_per_K": {"300 K": 122, "600 K": 172, "900 K": 205}, "gap_of_these_bands_eV": 0.58}, "structure": {"cell": {"a": 5.94, "c": 10.575}, "sites": [["Ag", "2a", 0, 0, 0], ["Ag", "2c", 0, 0.5, 0.25], ["Cu", "2b", 0, 0, 0.5], ["P", "2d", 0, 0.5, 0.75], ["Se", "8g", 0.202, 0.2648, 0.6273]], "relaxed_in": "r²SCAN", "starting_structure": "a calculated one from the Alexandria database"}, "ground_state": {"method": "r²SCAN", "program": "dft", "energy_above_hull_meV_per_atom": 13, "magnetic_order": "none"}, "notes_on_the_results": {"notes": ["The undoped crystal's own electrons and holes change the coefficient by 10 μV/K or more up to 10¹⁸ per cm³ at 600 K and up to 10¹⁹ at 900 K, and the second set's often at heavier doping and lower temperature too. Those values, of which some even have their sign reversed, hang on the gap, and on giving electrons and holes the same relaxation time. r²SCAN usually makes a gap too narrow. HSE06 gives these bands a gap of 1.22 eV.", "The bands have a gap of 0.58 eV, against a gap of 0.64 eV without spin–orbit coupling.", "Within 0.3 eV of their top, the valence bands have maxima at Γ (one valley), at Γ (one valley, 0.03 eV lower), at a point near k = (0.6, 0, 0.01) (4 valleys, in one spin–orbit branch, 0.08 eV lower), at the zone-boundary point k = (0.5, 0.5, 0) (2 valleys, 0.09 eV lower) and further off at other points. Here k is in the reciprocal axes of the conventional cell. Valleys with a barrier of under 15 meV between them count as one. Where the coupling parts the spins, a valley that is named for a point may lie beside it.", "The undoped values hang on the gap, and the coefficient above all on the assumption that electrons and holes have the same relaxation time. At 300 K the gap is too wide for the sums to give them.", "The highest power factor is sought among the dopings of 10¹⁷ to 10²¹ per cm³ that give the coefficient the carriers' own sign, and leave the Fermi level within 0.5 eV of the gap. At 600 and 900 K it is still rising at one of those limits."]}, "run_times": {"this_property": ["r²SCAN+SOC single point with band energies, 4 runs (8 atoms, 5×5×5 k-mesh): from 14 s (bands at 21 k-points) to 2.1 min (bands at 153 k-points) on 16 vCPUs (AMD EPYC), summing to 4.0 min.", "BoltzTraP2, band interpolation and Boltzmann transport (8 atoms, 12 bands, 414 irreducible k-points): 20 s on 4 vCPUs (AMD EPYC).", "BoltzTraP2, band interpolation and search for valleys (8 atoms, 12 bands, 414 irreducible k-points): 18 s on 4 vCPUs (AMD EPYC).", "Together these used 67 vCPU-minutes."]}}